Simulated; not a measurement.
{"formula": "CaLa5Y6", "space_group": "C2/m", "property": "surface energy and work function", "of": {"face": "(1 1 0)", "terminations": ["Ca, with Y at 0.71 Å beneath it as cut", "Y, with La at 0.67 Å, Y at 1.33 Å and La at 2.07 Å beneath it as cut"]}, "method": {"name": "r²SCAN on a slab", "program": "dft", "known_error": "In our r²SCAN tests on four faces of Fe and Ni, work functions were 0.25 to 1.0 eV too low, and Fe's mean surface energy matched measurement; other magnets' are untested."}, "notes": ["The slab was started in the crystal's magnetic order, and no other was tried at the face.", "The surface stress is rough: in our test on one face of a metal, it went from 0.8 to 1.9 N/m with the mesh and the thickness.", "The slab's two sides differ, so its energy and stress are their means, and any pair of numbers is in the order of the terminations.", "The slab is bare and stoichiometric. A learned potential (PET-OMat) chose its cut and starting positions, from which r²SCAN relaxed it, with its middle held. A reconstruction may have been missed, and no other thickness was tried.", "The remaining notes are on the crystal's structure and ground state.", "r²SCAN can give a metal moments that are too large, or that the real one lacks, and can choose the wrong order."], "caution": "Some of these results are doubtful; see the notes after them.", "values": {"mean_surface_energy_J_per_m2": 0.93, "work_function_eV": [2.81, 2.89], "mean_tensile_surface_stress_averaged_over_directions_N_per_m": 0.8, "outer_atoms_move_out_from_slab_middle_A": [{"Ca": 0.04}, {"Y": -0.28}]}, "structure": {"cell": {"a": 12.317, "b": 11.11, "c": 6.407, "beta": 100.04}, "sites": [["Ca", "2a", 0, 0, 0], ["La", "2d", 0, 0.5, 0.5], ["La", "4g", 0, 0.3383, 0], ["La", "4h", 0, 0.1676, 0.5], ["Y", "4i", 0.2484, 0, 0.746], ["Y", "8j", 0.2459, 0.3321, 0.7474]], "relaxed_in": "r²SCAN", "starting_structure": "a calculated one from the Alexandria database", "slab": {"atoms": 24, "thickness_A": 16.4, "surface_cell": {"a": 6.41, "b": 8.29, "gamma": 82.6}}}, "ground_state": {"method": "r²SCAN", "program": "dft", "energy_above_hull_meV_per_atom": 44, "magnetic_order": "antiferromagnetic"}, "notes_on_the_results": {"notes": ["The final run, on a finer mesh than the relaxation's, leaves forces of up to 0.14 eV/Å, so the moves are rough.", "The cut breaks 11.4 La–Y (3.69 to 3.77 Å), 7.6 Y–Y (3.67 to 3.70 Å), 5.7 Ca–La (3.71 to 3.76 Å), 5.7 Ca–Y (3.71 to 3.76 Å) and 1.9 La–La (3.72 Å) bonds per nm², for the two new faces together.", "Another cut of this face, which the learned potential puts about as low or lower, wasn't calculated to the end or failed a check."]}, "run_times": {"this_property": ["The learned potential PET-OMat, first guess at the structure, which DFT may not use (12 atoms): 12 s on 4 vCPUs (AMD EPYC).", "The learned potential PET-OMat, screening and relaxations of candidate slabs, 4 runs (at most 96 atoms): from 31 s (1 face) to 3.8 min (16 faces) on 16 vCPUs, summing to 5.6 min.", "r²SCAN relaxation in a fixed cell, 5 runs (spin-polarised, cell with vacuum): from 8.9 min (24 atoms, 30 k-points, 5 steps) to 1.9 h (48 atoms, 12 k-points, 16 steps) on 16 vCPUs, summing to 2.9 h.", "r²SCAN single point, 9 runs (spin-polarised): from 3.1 min (12 atoms, 539 k-points) to 31 min (48 atoms, 25 k-points, cell with vacuum) on 16 vCPUs, summing to 2.4 h.", "r²SCAN single point, with its SCF unconverged, 2 runs (48 atoms, 35 k-points, spin-polarised, cell with vacuum): 2.3 to 3.4 h each on 32 vCPUs (Intel Xeon).", "r²SCAN single point, out of memory (48 atoms, 35 k-points, spin-polarised, cell with vacuum): 5 s on 32 vCPUs (Intel Xeon).", "Together these used 270 vCPU-hours.", "These runs were for 5 cuts of its faces together."]}}